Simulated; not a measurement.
{"formula": "Cr4AlSi", "space_group": "P4/mmm", "property": "plasma frequency and Fermi velocity", "method": {"name": "r²SCAN", "program": "The DFT code and BoltzTraP2 26.3.1", "known_error": "In our tests on 28 metals, its plasma frequencies missed the measured ones by 13% in the median and were mostly too high, most of all in the magnets Fe and FeSn, at 1.7 and 2.6 times the measured."}, "notes": ["BoltzTraP2 interpolated the bands from 266 irreducible k-points. The sums over the Fermi surface are at 300 K, without spin–orbit coupling. The plasma frequency is Drude's, unscreened. All electrons are taken to have one mean free path λ, which isn't calculated. Correlations that make electrons heavier are left out.", "These are the figures of the magnetic order that is given, and can change much with that order.", "The remaining notes are on the crystal's structure and ground state.", "r²SCAN puts the magnetic metals Cr, Fe and Co too low in energy beside many of their compounds, so one that has been made can seem unstable, most of all where that element is among its competing phases.", "r²SCAN can give a metal moments that are too large, or that the real one lacks, and can choose the wrong order."], "structure": {"cell": {"a": 2.99, "c": 8.419}, "sites": [["Cr", "2g", 0, 0, 0.3394], ["Cr", "2h", 0.5, 0.5, 0.1818], ["Al", "1a", 0, 0, 0], ["Si", "1d", 0.5, 0.5, 0.5]], "relaxed_in": "r²SCAN", "starting_structure": "a calculated one from the Open Quantum Materials Database"}, "values": {"plasma_frequency_eV": 2.17, "rms_fermi_velocity_1e5_m_per_s": 2.31, "resistivity_times_mean_free_path_1e-16_ohm_m2": 26.1, "lowest_plasma_frequency_eV": 1.72, "highest_plasma_frequency_eV": 2.36, "resistivity_times_mean_free_path_along_best_axis_1e-16_ohm_m2": 22.7, "resistivity_times_mean_free_path_along_worst_axis_1e-16_ohm_m2": 37.5, "spin_polarisation_of_current_percent": 40}, "ground_state": {"method": "r²SCAN", "program": "dft", "energy_above_hull_meV_per_atom": 87, "magnetic_order": "ferrimagnetic"}, "notes_on_the_results": {"notes": ["The plasma frequency is 2.36 eV in the ab plane and 1.72 along c, with a root mean square of 2.17.", "The resistivity times λ is 22.7 × 10⁻¹⁶ Ω m² in the ab plane and 37.5 along c, with a harmonic mean of 26.1.", "The mean plasma frequency is 1.82 eV for the majority spin and 1.18 eV for the minority spin, which add in squares. In these sums the two spins have 0.29 and 0.13 states per eV and atom, with root-mean-square velocities of 2.32 and 2.27 × 10⁵ m/s. With one relaxation time, the current's spin polarisation is 40%, in favour of the majority spin."]}, "run_times": {"this_property": ["r²SCAN single point with band energies (6 atoms, 1,152 k-points, bands at 105 k-points, spin-polarised): 35 s on 4 vCPUs (Intel Xeon).", "r²SCAN single point with band energies, 2 runs (6 atoms, 1,152 k-points, spin-polarised): 7 s (bands at 320 k-points) and 29 s (bands at 266 k-points) on 16 vCPUs.", "BoltzTraP2, band interpolation and Boltzmann transport, 2 runs (6 atoms, 11 bands): 9 s (105 irreducible k-points) and 10 s (266 irreducible k-points) on 4 vCPUs (AMD EPYC).", "Together these used 13 vCPU-minutes."]}}